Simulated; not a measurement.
{"formula": "TiAl3", "space_group": "I4/mmm", "property": "relaxed structure and ground state", "method": {"name": "PBEsol", "program": "dft", "in_general": "The crystal is relaxed with density functional theory in a plane-wave PAW code, using PBEsol, a GGA functional, with spin. DFT starts from a learned potential's guess (PET-MAD or PET-OMat) where that lies near the starting structure, and from the starting structure too where the guess goes far. A few collinear magnetic orders are tried wherever a moment survives, and the relaxation keeps the starting symmetry unless such an order lowers it. All this is at 0 K, for perfectly ordered crystals, without zero-point energy, spin–orbit coupling, a Hubbard U or long-range dispersion forces."}, "values": {"volume_Å3_per_atom": 15.57, "density_g_per_cm3": 3.44, "formation_energy_eV_per_atom": -0.401, "band_gap_eV": 0.0, "magnetic_order": "none"}, "structure": {"cell": {"a": 3.816, "c": 8.553}, "sites": [["Ti", "2a", 0, 0, 0], ["Al", "2b", 0, 0, 0.5], ["Al", "4d", 0, 0.5, 0.25]], "relaxed_in": "PBEsol", "starting_structure": "a calculated one from the Materials Project", "before_relaxation": {"space_group": "I4/mmm", "cell": {"a": 3.822, "c": 8.561}, "sites": [["Ti", "2a", 0, 0, 0], ["Al", "2b", 0, 0, 0.5], ["Al", "4d", 0, 0.5, 0.25]]}}, "notes_on_the_results": {"notes": ["Relaxed TiAl₃: space group I4/mmm, 4 atoms in the primitive cell, 15.57 Å³ per atom, 3.44 g/cm³", "Neighbours: Ti has 12 Al (4 at 2.70 and 8 at 2.87 Å) [cuboctahedron]. Al1 has 4 Ti at 2.70 Å and 8 Al at 2.87 Å [cuboctahedron]. Al2 has 8 Al (4 at 2.70 and 4 at 2.87 Å) and 4 Ti at 2.87 Å [cuboctahedron]. The shortest Ti–Ti distance is 3.82 Å.", "Formation energy: −0.401 eV per atom, from ω-Ti (space group P6/mmm; PBEsol puts this form 14 meV per atom lower than hcp Ti) and fcc Al (space group Fm-3m).", "Magnetism: no moments. No lower state came from starting with parallel or opposed spins.", "Band gap (PBEsol): none, so it is a metal. The density of states at the Fermi level, averaged over about 0.1 eV, is 0.42 per eV per atom."]}, "run_times": {"this_calculation": ["PBEsol single point, 7 runs: from 3 s (4 atoms, 147 k-points, spin-polarised) to 5 s (8 atoms, 256 k-points, spin-polarised, light settings) on 4 vCPUs (AMD EPYC), summing to 27 s.", "PBEsol relaxation (4 atoms, 600 k-points, 5 steps): 4 s on 4 vCPUs (AMD EPYC).", "PBEsol relaxation (4 atoms, 3,888 k-points, 4 steps): 5 s on 16 vCPUs (AMD EPYC).", "PBEsol single point with band energies (4 atoms, 800 k-points, bands at 301 k-points): 4 s on 4 vCPUs (AMD EPYC).", "Together these used 3.7 vCPU-minutes."]}}